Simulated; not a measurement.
{"formula": "Rb2Cu2TiS4", "space_group": "P4_2/mcm", "property": "the gap and the moments in a hybrid functional", "method": {"name": "a hybrid functional, starting from the crystal as relaxed in r²SCAN", "program": "dft", "settings": {"hybrid": "r2SCAN0"}, "run_in": "r²SCAN0", "as_run": ["The DFT code calculated the crystal as relaxed in r²SCAN, with no atom moved, in r²SCAN0, which has 25% exact exchange at every range, with the rest of exchange and correlation from r²SCAN."], "in_general": "Bands and any moments are made self-consistent in the hybrid from the ground state's magnetic order, with atoms held and without spin–orbit coupling. The less a crystal screens, the more exact exchange it needs. In our tests against 125 nonmagnetic solids' measured gaps, HSE06 was mostly nearer where PBE0 gave under 5 eV, which averaged 0.5 too wide. PBE0 was nearer above. Beyond 6.5 eV both fell short. The DFT code gives the levels and the moments, and our own scripts find the band edges among them."}, "notes": ["The DFT code calculated the crystal as relaxed in r²SCAN, with no atom moved, in r²SCAN0, which has 25% exact exchange at every range, with the rest of exchange and correlation from r²SCAN."], "values": {"band_gap_by_r²SCAN0_in_eV": 3.49}, "structure": {"cell": {"a": 5.591, "c": 13.294}, "sites": [["Rb", "4i", 0.2611, 0.2611, 0], ["Cu", "4e", 0, 0.5, 0.25], ["Ti", "2b", 0, 0, 0.25], ["S", "8o", 0.2387, 0.2387, 0.3454]], "relaxed_in": "r²SCAN", "starting_structure": "a measured one from the Crystallography Open Database"}, "notes_on_the_results": {"notes": ["Band gap (r²SCAN0): 3.49 eV, indirect, from M to Γ. The least direct gap is 3.92 eV, at X. r²SCAN's own gap is 1.85 eV, and its least direct gap is 2.11 eV."]}, "run_times": {"this_calculation": ["r²SCAN0 single point with band energies (18 atoms, 32 k-points, bands at 1 k-point): 39 s on 16 vCPUs (AMD EPYC)."]}}